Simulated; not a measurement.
{"fragment": "CH3N(CH2)CH2CH2N(CH3)CH3", "formula": "C6H15N2", "face": "NiAl(110)", "about": "Part of a network of reactions for the thermal atomic layer deposition of NiAl on itself. The slab was cut from the crystal at rev-vdW-DF2's lattice (a = 2.881 Å), and is 6.2 Å thick, with its lowest 50% of atoms held and Al and Ni outermost. In rev-vdW-DF2 it had the lowest surface energy of 8 endings of 5 low-index faces that aren't polar, each in its smallest cell, at chemical potentials midway between those of the film's equilibria with its two neighbouring solids. In rev-vdW-DF2's tests of this slab with Cl, CO and an adatom, a finer k-mesh than the energies' moved an energy of adsorption by up to 0.02 eV (1.2%), a wider cell (where the site was the same) by 0.01 eV (1.1%), and more held layers by 0.04 eV (2.9%), where the percentages are of those energies' mean size.", "method": "Plane-wave PAW DFT. rev-vdW-DF2 made the structures and vibrations, from starts that learned potentials proposed, and r²SCAN+rVV10, optB88-vdW and RPBE are single points on those structures. optB88-vdW is close kin to rev-vdW-DF2, so their agreement shows little, and RPBE has no dispersion, so it binds large fragments too weakly. A star marks what is adsorbed. Each fragment is alone in its cell on a clean face, where a film that grows is crowded and rough. Energies are electronic, with no zero-point energy unless they say so. The slab is Al32Ni32, with its lowest 32 atoms held, in a cell of 0.94 nm² by 22.5 Å, with a dipole correction. Its k-mesh is 2×2 shifted for structures and 3×3 for energies, which are extrapolated from a Gaussian smearing of 0.2 eV. Each energy had a search for lower electronic states. rev-vdW-DF2's also tested for a magnet, and the other methods have spin only where it found one. Free molecules and solids were relaxed in rev-vdW-DF2 too, in cells and meshes of their own, and each method has one cutoff for them and the slab. Atoms count as bonded within 1.22 times the sum of their covalent radii plus 0.1 Å, and hollows of different stacking aren't told apart. Wavenumbers are with the slab held still, so by the reduced mass the stretch of a bond to one of its atoms is too low, by up to about half where that atom is much the lighter.", "search": "The learned potential PET-MAD relaxed 112 starts, which were made by docking it at random sites. It then tried 96 changes to the lowest. Another learned potential relaxed 144 more starts. DFT relaxed 5 of the proposed structures.", "known_errors": ["Against 9 binding energies of H, O and small molecules on Ru, Rh and Ir, derived from measurements, the mean absolute error was 0.33 eV (29% of the mean size) in rev-vdW-DF2, 0.49 (43%) in r²SCAN+rVV10, 0.33 (29%) in optB88-vdW and 0.29 (25%) in RPBE. In rev-vdW-DF2, all of them were too strong. RPBE's error is mostly that of NH₃ and two alkanes, which it binds too weakly or not at all. In rev-vdW-DF2, 7 differences between them of over 0.2 eV (0.61 on average) were 25% off, and 100% had the right sign. So rev-vdW-DF2 missed our pass mark (0.2 eV and 25%, with differences under 50% off and 85% right in sign). Trends between faces are barely tested. No measured case had a halogen, a precursor or a large ligand, or was on Mo or a compound.", "A random 75 early fragments were searched again, about three times as hard and from another seed. In rev-vdW-DF2 that found a state over 0.1 eV lower (3% of a mean formation energy) in 6 of them, by at most 0.8 eV. The larger ones among them had had about 50 to 65 starts on PET-MAD, where later ones have 112."], "formation_energy_eV": {"reaction": "6 CH4(g) + 2 NH3(g) → CH3N(CH2)CH2CH2N(CH3)CH3* + 7.5 H2(g)", "rev-vdW-DF2": 5.02, "r²SCAN+rVV10": 5.63, "optB88-vdW": 4.9, "RPBE": 8.11, "range": "3.21 eV, 54% of their mean size (0.73 eV without RPBE)", "signs": "agree"}, "in_rev-vdW-DF2": {"bonded": "C to 1 Ni; N to 1 Al (×2)", "bonds_to_the_slab_Å": {"C1–Ni(s)": [2.01], "N4–Al(s)": [2.12], "N15–Al(s)": [2.31]}, "own_bonds_Å": {"C1–N4": 1.52, "N4–C5": 1.48, "N4–C9": 1.48, "C9–C12": 1.53, "C12–N15": 1.48, "N15–C16": 1.48, "N15–C20": 1.48}, "bader_charge_e": -0.56, "bader_charges_e": {"C1": 0.02, "N4": -1.11, "C5": 0.29, "C9": 0.29, "C12": 0.29, "N15": -1.07, "C16": 0.29, "C20": 0.28}, "work_function_eV": {"clean": 4.89, "with_it": 3.12}, "d_band_centre_of_the_bonded_atoms_when_clean_eV": -1.53, "largest_move_of_a_slab_atom_Å": 0.29, "wavenumbers_cm-1": "61 86 99 132 138 165 193 199 244 253 285 289 299 352 384 423 446 471 505 574 587 782 799 866 926 979 1005 1028 1036 1061 1077 1095 1119 1137 1153 1168 1222 1237 1275 1299 1333 1376 1391 1392 1409 1412 1418 1424 1425 1428 1431 1440 1447 1450 2855 2874 2884 2892 2899 2909 2931 2935 2983 2986 2988 2994 3018 3021 3034", "poses_and_their_eV_above_it_on_the_structures_mesh": [["C to 1 Ni; N to 1 Al (×2)", 0.0], ["C to 1 Al; N to 1 Al (×2)", 0.05], ["C to 1 Ni; N to 1 Al (×2)", 0.06], ["C to 1 Ni; N to 1 Al", 0.34], ["C to 1 Ni; N to 1 Al", 0.35]], "structure_Å": "C1 0.00 0.00 1.92; H2 -0.48 0.84 2.45; H3 -0.40 -0.93 2.35; N4 1.49 0.05 2.19; C5 1.91 -1.13 2.99; H6 1.43 -1.10 3.98; H7 3.00 -1.15 3.10; H8 1.62 -2.04 2.46; C9 1.83 1.30 2.89; H10 1.46 2.12 2.24; H11 1.27 1.35 3.84; C12 3.34 1.45 3.13; H13 3.88 0.63 2.63; H14 3.56 1.40 4.21; N15 3.91 2.71 2.59; C16 3.23 3.90 3.13; H17 3.72 4.80 2.74; H18 3.29 3.90 4.24; H19 2.18 3.93 2.81; C20 5.33 2.75 3.00; H21 5.86 1.89 2.58; H22 5.40 2.74 4.10; H23 5.81 3.66 2.61; Ni(s) -0.45 0.16 -0.04; Al(s) 2.08 0.15 0.16; Al(s) 3.77 2.56 0.28"}, "run_times": ["a search for a fragment's poses with the learned potential PET-MAD (87 atoms): 576 s on 16 vCPUs (AMD EPYC).", "relaxations with a learned potential, and not DFT (87 atoms): 28 s on one shared H100.", "rev-vdW-DF2 relaxation of a slab, 6 runs (64 to 87 atoms): 23 to 501 s each on 16 vCPUs (AMD EPYC, Intel Xeon).", "rev-vdW-DF2 single point on a slab, with a search for lower electronic states, 4 runs (64 to 87 atoms): 11 to 183 s each on 16 vCPUs (AMD EPYC).", "r²SCAN+rVV10 single point on a slab, with a search for lower electronic states, 2 runs (64 to 87 atoms): 71 to 131 s each on 16 vCPUs (AMD EPYC, Intel Xeon).", "optB88-vdW single point on a slab, with a search for lower electronic states, 2 runs (64 to 87 atoms): 18 to 73 s each on 16 vCPUs (AMD EPYC, Intel Xeon).", "RPBE single point on a slab, with a search for lower electronic states, 2 runs (64 to 87 atoms): 17 to 55 s each on 16 vCPUs (AMD EPYC, Intel Xeon).", "rev-vdW-DF2 force constants of an adsorbate by finite differences in the DFT code, 4 runs (87 atoms): 587 to 1,304 s each on 16 vCPUs (AMD EPYC, Intel Xeon)."]}